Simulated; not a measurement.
{"formula": "Sr2Au4Ga3Sb", "space_group": "P-4m2", "property": "electric field gradients and quadrupole couplings", "method": {"name": "r²SCAN", "program": "dft", "known_error": "These runs use's own PAW data, which differ from the ground state's."}, "notes": ["The gradients are for atoms at rest. Vzz is the tensor's principal value of largest size. A coupling is the size of eQVzz/h, for the isotope's tabulated quadrupole moment Q (Stone, IAEA, INDC(NDS)-0833, 2021). A site's number counts its element's sites in the structure's order.", "Spin–orbit coupling is left out, which can move the gradients at and beside Au and Sb. In our tests it moved some heavy elements' by next to nothing, and Bi's in Bi₂Se₃ by over half."], "caution": "Some of these results are doubtful; see the notes after them.", "values": {"sites": {"Sr": {"Vzz_1e21_V_per_m2": 1.64, "asymmetry": 0.83, "isotope": "87Sr", "quadrupole_coupling_size_MHz": 12.1, "highest_NQR_line_MHz": 1.89}, "Au1": {"Vzz_1e21_V_per_m2": 9.23, "asymmetry": 0.0, "Vzz_axis": "along c", "isotope": "197Au", "quadrupole_coupling_size_MHz": 122, "highest_NQR_line_MHz": 61.0}, "Au2": {"Vzz_1e21_V_per_m2": 10.6, "asymmetry": 0.0, "Vzz_axis": "along c", "isotope": "197Au", "quadrupole_coupling_size_MHz": 140, "highest_NQR_line_MHz": 70.1}, "Au3": {"Vzz_1e21_V_per_m2": 7.91, "asymmetry": 0.92, "Vzz_axis": "at right angles to c", "isotope": "197Au", "quadrupole_coupling_size_MHz": 105, "highest_NQR_line_MHz": 59.3}, "Ga1": {"Vzz_1e21_V_per_m2": -7.16, "asymmetry": 0.0, "isotope": "69Ga", "quadrupole_coupling_size_MHz": 29.6, "highest_NQR_line_MHz": 14.8}, "Ga2": {"Vzz_1e21_V_per_m2": -2.18, "asymmetry": 0.08, "isotope": "69Ga", "quadrupole_coupling_size_MHz": 9.02, "highest_NQR_line_MHz": 4.51}, "Sb": {"Vzz_1e21_V_per_m2": -10.1, "asymmetry": 0.0, "isotope": "121Sb", "quadrupole_coupling_size_MHz": 132, "highest_NQR_line_MHz": 39.7}}}, "structure": {"cell": {"a": 4.578, "c": 10.741}, "sites": [["Sr", "2g", 0, 0.5, 0.2418], ["Au", "1a", 0, 0, 0], ["Au", "1b", 0.5, 0.5, 0], ["Au", "2g", 0, 0.5, 0.6478], ["Ga", "1c", 0.5, 0.5, 0.5], ["Ga", "2g", 0, 0.5, 0.8833], ["Sb", "1d", 0, 0, 0.5]], "relaxed_in": "r²SCAN", "starting_structure": "a calculated one from the Alexandria database"}, "ground_state": {"method": "r²SCAN", "program": "dft", "energy_above_hull_meV_per_atom": 63, "magnetic_order": "none"}, "notes_on_the_results": {"notes": ["At Au2, a coarser mesh of k-points changes the gradient by 5%.", "By Löwdin's projections in the DFT code, Au1's d orbitals hold 9.61 electrons, and dxy + dx²−y² − (dxz + dyz)/2 − dz² is −0.01, with z along the axis of Vzz; Au2's d orbitals hold 9.61 electrons, and dxy + dx²−y² − (dxz + dyz)/2 − dz² is −0.01, with z along the axis of Vzz; Au3's d orbitals hold 9.61 electrons, and dxy + dx²−y² − (dxz + dyz)/2 − dz² is 0.00, with z along the axis of Vzz. These counts move charge from anions to cations, so they compare only between sites with like neighbours, and to about 0.03 electron. A positive imbalance makes Vzz more positive, but uneven p orbitals, which aren't counted, often outweigh it.", "The gradient at Au1, Au2 and Au3 is less sure than the known error says. Those of linear gold(I) were 11 to 38% too small, and those of square-planar gold(III) up to 1.9 mm/s off, most of all where the measured one is near zero.", "At Sr, Ga1, Ga2 and Sb, a coarser mesh of k-points may change the gradient by up to a quarter, or by 0.04 × 10²¹ V/m² where it is small.", "Where the asymmetry is near 1, Vzz's sign and axis say little."]}, "run_times": {"this_property": ["r²SCAN single point with electric field gradients (10 atoms, 1,690 k-points): 72 s on 4 vCPUs (Intel Xeon).", "r²SCAN single point with electric field gradients on a coarser k-mesh as a check (10 atoms, 784 k-points): 54 s on 4 vCPUs (Intel Xeon).", "r²SCAN single point (10 atoms, 384 k-points): 84 s on 4 vCPUs (Intel Xeon).", "Together these used 14 vCPU-minutes."]}}